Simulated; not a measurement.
{"subject": "Diffusion of one Co adatom on monolayer 1T-PtSe₂", "series": ["Adatoms on monolayer 1T-PtSe₂, in which the adatom changes", "Co adatoms on free-standing monolayers, in which the monolayer changes"], "substrate": "The cell has Pt₁₆Se₃₂ and one adatom, in 14.74 × 14.74 Å at 60°, and is 18.2 Å high. The sheet is free-standing, with no atom held, and its unstrained r²SCAN+rVV10 lattice constant is 3.684 Å. The clean slab was relaxed in each semilocal method, also from one random shake, which found nothing lower by over 0.02 eV.", "method": {"r²SCAN+rVV10": "Plane-wave PAW in the DFT code, with a cutoff of 570 eV (the middle of a smooth one), 2 × 2 k-points centred on Γ, Gaussian smearing of 0.01 eV extrapolated to zero, and a dipole correction. Spin is collinear, with a free moment. Each site and saddle is converged to 0.03 eV/Å on DFT's own forces, and each saddle's DFT curvature along its path is negative or nearly zero, unless a doubt says otherwise. Forces had an SCF tolerance of 1e-6 eV an atom, which is looser than the default. Each energy had the default, and the program's search for lower electronic states.", "rev-vdW-DF2": "Converged in the same way at its own lattice constant (+0.9%), with a cutoff of 420 eV. Its points began at r²SCAN+rVV10's, and it had no search of its own for other sites or paths.", "PBEsol": "Converged in the same way at its own lattice constant (+0.4%), with a cutoff of 420 eV. Its points began at r²SCAN+rVV10's, and it had no search of its own for other sites or paths.", "HSE06+D3(BJ)": "Single points on r²SCAN+rVV10's structures, at 420 eV, with the search for lower electronic states. D3 has its published weights, under which its coefficients can jump along a path, so the barriers are HSE06's without it. Only each route's highest saddle was repeated.", "search": "The learned potential PET-OMat-S v1.0.0, corrected to this case's 113 r²SCAN+rVV10 points, proposed the structures. From 8 unlike places it found 6 sites and traced 17 paths between sites. Exchange with the surface's atoms isn't covered. Every energy here is DFT's, but which sites a saddle joins, and the stability of each point in other directions, rest on that corrected potential.", "left_out": "The energies have no zero-point or thermal part, and no spin–orbit coupling. The cell is neutral, and the surface has no defects but those named."}, "known_errors": ["Against 87 measured barriers on flat faces, mostly of metals, r²SCAN+rVV10's median error is 26% (0.08 eV), more often too high than too low, which misses our mark of 20%. Between cases that share an adatom or a substrate and differ by over 0.1 eV, it has the right order in 169 of 186 pairs, with a mean error of 47% of the mean difference. The measurements have errors too, and those of different laboratories sometimes differ severalfold. Only 9 of them aren't on metals (Ge(001), Si(001), TiO2(110), graphene), and there the median error is 31% (0.09 eV), or 26% in PBEsol.", "Against 26 measured adsorption energies of metal atoms, nearly all on metals, r²SCAN+rVV10's median error is 26% (0.53 eV; always guessing the measured median gives 15%), and it binds too strongly in 21. That misses our mark of 10%.", "A harder search from other starts, begun on another potential, was made for 10 random cases of this sort. It changed 1 of 8 barriers by over 0.03 eV (+0.03 eV), and 1 more had a value in only one of the searches. Rearranged structures are only met by chance, and it met one over 0.1 eV below the usual search's lowest in none of those cases. In one its lowest site was 0.4 eV (15%) higher.", "In 5 random cases on sheets, a wider cell changed barriers by a mean of 0.01 eV (2% of their mean size) and at most 0.02 eV, and adsorption energies by a mean of 0.03 eV (1% of their mean size) and at most 0.08 eV. In 1 case the larger cell gave no barrier."], "meanings": "An adsorption energy is from the clean slab and the free atom, and is negative where the atom binds. A barrier for hopping is the highest saddle on the lowest route that was found from the adatom's lowest site to a copy of it, less that site's energy. A structure counts as rearranged, and not as a site, if an atom of the slab has left its place, or if the adatom lies over 2 Å below where it would touch the slab from above (by covalent radii).", "doubts": ["Some of these results are doubtful; see the notes after them."], "energies_eV": {"adsorption energy": {"r²SCAN+rVV10": -2.542, "rev-vdW-DF2": -2.775, "PBEsol": -3.423, "HSE06+D3(BJ)": -1.824}, "adsorption energy in the rearranged structure": {"r²SCAN+rVV10": -2.952}}, "not_found": ["The barrier for hopping in the easiest direction isn't given in r²SCAN+rVV10, rev-vdW-DF2, PBEsol and HSE06, as r²SCAN+rVV10's lowest route runs below the site from which it starts, by a DFT point on its path, so the atom may be trapped on the way. That route's top lies 0.26, 0.45, 0.63 and 0.05 eV above the site."], "agreement_between_methods": ["The adsorption energy spans 1.599 eV among these 4 methods, or 61% of their mean size.", "They agree on the sign of each energy that more than one of them gives."], "sites_and_saddles_in_r²SCAN+rVV10": {"lowest site": {"nearest_neighbours_A": "1 Se at 2.27, 1 Se at 2.34, 1 Pt at 2.46, 1 Se at 2.50, 1 Pt at 2.63, 1 Se at 2.66, 1 Pt at 2.83", "height_over_the_clean_slab's_outermost_atom_A": 0.11, "most_displaced_atom_of_the_slab": "Se, by 0.81 Å", "adatom's_Bader_charge_e": 0.67, "adatom's_Hirshfeld_moment_muB": 1.97, "cell's_moment_muB": 3.0, "highest_filled_and_lowest_empty_level_at_the_sampled_k_points_from_the_vacuum_eV": {"r²SCAN+rVV10": [-4.92, -4.66], "HSE06+D3(BJ)": [-5.09, -4.45]}, "atoms_around_the_adatom_A": "Co 0.00 0.00 0.00; Se 0.73 2.11 0.40; Se -1.77 -1.54 0.01; Pt -1.84 0.62 -1.51; Se 2.06 -1.41 0.07; Pt 2.15 0.77 -1.30; Se 0.21 -0.30 -2.63; Pt 0.19 -2.48 -1.35; Se -3.57 1.72 -0.17; Pt 0.23 3.90 -1.31; Se -1.58 2.77 -2.63"}, "saddle of the hop, whose barrier isn't given": {"energy_over_the_lowest_site_eV": 0.256, "place": "0.3 Å from the site above Pt", "nearest_neighbours_A": "1 Se at 2.32, 1 Se at 2.36, 1 Se at 2.43, 1 Pt at 2.50", "height_over_the_clean_slab's_outermost_atom_A": 0.51, "most_displaced_atom_of_the_slab": "Pt, by 0.65 Å", "adatom's_Bader_charge_e": 0.7, "adatom's_Hirshfeld_moment_muB": 2.27, "cell's_moment_muB": 3.0, "highest_filled_and_lowest_empty_level_at_the_sampled_k_points_from_the_vacuum_eV": {"r²SCAN+rVV10": [-5.18, -4.6], "HSE06+D3(BJ)": [-5.35, -4.27]}, "adatom's_rough_share_of_the_motion_along_the_path": 0.2, "atoms_around_the_adatom_A": "Co 0.00 0.00 0.00; Se 1.91 1.31 -0.13; Se -0.31 -2.32 -0.31; Se -2.09 1.02 -0.70; Pt -0.51 0.00 -2.44; Se 1.58 -1.00 -3.20; Pt 3.39 0.06 -1.75; Se -0.10 2.25 -3.11; Pt 1.54 -3.13 -1.82; Se 3.37 -2.09 -0.49; Pt 1.62 3.27 -1.67"}, "other site 1": {"energy_over_the_lowest_site_eV": 0.013, "place": "0.3 Å from the site above Pt", "nearest_neighbours_A": "1 Se at 2.31, 1 Se at 2.45, 1 Se at 2.46, 1 Pt at 2.48", "height_over_the_clean_slab's_outermost_atom_A": 0.85, "most_displaced_atom_of_the_slab": "Se, by 0.62 Å", "adatom's_Bader_charge_e": 0.62, "adatom's_Hirshfeld_moment_muB": 2.09, "cell's_moment_muB": 3.0, "highest_filled_and_lowest_empty_level_at_the_sampled_k_points_from_the_vacuum_eV": {"r²SCAN+rVV10": [-4.87, -4.55]}, "atoms_around_the_adatom_A": "Co 0.00 0.00 0.00; Se -1.97 1.13 -0.43; Se 2.11 0.86 -0.90; Se 0.31 -2.26 -0.90; Pt 0.39 -0.23 -2.44; Pt -1.60 3.04 -2.06; Pt -3.43 -0.14 -2.06; Se 0.20 1.98 -3.47; Se -1.62 -1.17 -3.47; Se 0.29 4.10 -0.81; Se -3.41 -2.30 -0.81"}, "other site 2": {"energy_over_the_lowest_site_eV": 0.021, "nearest_neighbours_A": "2 Se at 2.31, 1 Se at 2.51, 1 Pt at 2.55, 2 Pt at 2.74", "height_over_the_clean_slab's_outermost_atom_A": -0.38, "most_displaced_atom_of_the_slab": "Pt, by 1.00 Å, with its neighbours 1 Se at 2.38, 1 Se at 2.39, 1 Se at 2.44, 1 Se at 2.53, 1 Co at 2.55 Å", "adatom's_Bader_charge_e": 0.75, "adatom's_Hirshfeld_moment_muB": 2.22, "cell's_moment_muB": 3.0, "highest_filled_and_lowest_empty_level_at_the_sampled_k_points_from_the_vacuum_eV": {"r²SCAN+rVV10": [-5.41, -4.86]}, "atoms_around_the_adatom_A": "Co 0.00 0.00 0.00; Se 1.27 -1.79 0.71; Se -0.92 1.99 0.71; Se -0.67 -0.39 -2.39; Pt 1.48 0.86 -1.90; Pt -2.48 0.75 -0.88; Pt -0.59 -2.52 -0.88; Se -2.44 -1.41 0.45; Se 2.89 1.67 -0.09; Se 3.22 -0.70 -2.38; Se 1.01 3.15 -2.38; Pt 3.10 -2.59 -0.82; Pt -0.70 3.98 -0.82"}, "rearranged structure": {"energy_over_the_lowest_site_eV": -0.409, "nearest_neighbours_A": "3 Se at 2.37, 1 Pt at 2.48", "height_over_the_clean_slab's_outermost_atom_A": -0.32, "most_displaced_atom_of_the_slab": "Pt, by 1.48 Å, with its neighbours 2 Se at 2.37, 1 Se at 2.40, 1 Co at 2.48 Å", "adatom's_Bader_charge_e": 0.78, "adatom's_Hirshfeld_moment_muB": 2.37, "cell's_moment_muB": 3.0, "highest_filled_and_lowest_empty_level_at_the_sampled_k_points_from_the_vacuum_eV": {"r²SCAN+rVV10": [-5.59, -5.14]}, "atoms_around_the_adatom_A": "Co 0.00 0.00 0.00; Se 2.01 1.16 0.47; Se 0.03 -2.31 0.54; Se -1.98 1.18 0.54; Pt 0.24 0.14 -2.46; Se -1.84 -1.06 -2.44; Se 2.05 -1.39 -2.53; Se -0.17 2.47 -2.53; Pt -1.78 -3.14 -0.99; Pt -3.61 0.03 -0.99; Pt 1.79 3.18 -1.03; Pt 3.65 -0.04 -1.03; Pt -1.88 3.25 -0.91; Pt 1.87 -3.25 -0.91"}}, "clean_surface": {"band_edges_on_a_Γ_centred_3x3_mesh_from_the_vacuum_eV": {"r²SCAN+rVV10": [-5.95, -4.36], "HSE06+D3(BJ)": [-6.08, -4.12]}, "the_same_at_the_k_points_of_the_adatom's_runs,_which_can_miss_the_edges": {"r²SCAN+rVV10": [-5.95, -4.35], "HSE06+D3(BJ)": [-6.08, -4.12]}}, "free_atom": {"moment_muB": {"r²SCAN+rVV10": 3.0, "rev-vdW-DF2": 3.0, "PBEsol": 3.0, "HSE06+D3(BJ)": 3.0}}, "notes_on_the_results": {"doubts": ["The search met a structure in which the atom has gone beneath the surface, or displaced or reacted with its atoms, and which is 0.41 eV lower in r²SCAN+rVV10. So any barriers are those of a metastable adatom, and the barrier to that structure, which wasn't calculated, may be lower.", "In r²SCAN+rVV10 a path between sites that is lower than the hop leads down into a rearranged structure, on the corrected potential. It wasn't counted as a hop, so the atom may well sink or react before it hops, and no rates are given.", "In rev-vdW-DF2 and PBEsol the spin differs between a site and its saddle. The barrier assumes that it changes freely, and a crossing of the two states elsewhere on the path could lie higher.", "The methods give the adatom unlike spins at its lowest site, with 2.0 μB in r²SCAN+rVV10, 1.0 μB in rev-vdW-DF2, 0.9 μB in PBEsol and 2.2 μB in HSE06+D3(BJ)."]}, "run_times": ["r²SCAN+rVV10 scan of a sheet's lattice constant in the DFT code (3 atoms): 21 s on 8 vCPUs (AMD EPYC).", "r²SCAN+rVV10 relaxation of a clean slab (48 atoms): 189 s on 16 vCPUs (AMD EPYC).", "search for sites and paths on the learned potential PET-OMat-S v1.0.0 (49 atoms): 47 s on 8 vCPUs (AMD EPYC).", "r²SCAN+rVV10 single points that steer the search in the DFT code, 12 runs (49 atoms): 371 to 1,719 s each on 16 vCPUs (AMD EPYC, AMD EPYC 9755, Intel Xeon, Intel Xeon 6975P-C).", "search for sites and paths on the learned potential PET-OMat-S v1.0.0, corrected to the DFT points so far, 9 runs (49 atoms): 138 to 930 s each on 8 vCPUs (AMD EPYC, Intel Xeon).", "r²SCAN+rVV10 points that settle a minimum, and its search for lower states, in the DFT code, 4 runs (49 atoms): 696 to 1,170 s each on 16 vCPUs (AMD EPYC, AMD EPYC 9755, Intel Xeon, Intel Xeon 6975P-C).", "r²SCAN+rVV10 points that settle a saddle, and its search for lower states, in the DFT code, 10 runs (49 atoms): 486 to 3,347 s each on 16 vCPUs (AMD EPYC, AMD EPYC 9755, Intel Xeon).", "search for sites and paths on the learned potential PET-OMat-S v1.0.0, corrected to the DFT points so far (49 atoms): 233 s on 16 vCPUs (AMD EPYC).", "r²SCAN+rVV10 single point of a clean slab, with the search for lower states, in the DFT code (48 atoms): 529 s on 16 vCPUs (Intel Xeon).", "r²SCAN+rVV10 states of a free atom in the DFT code (1 atoms): 275 s on 8 vCPUs (AMD EPYC).", "r²SCAN+rVV10 single point of a clean slab, for its band edges, in the DFT code (48 atoms): 19 s on 32 vCPUs (Intel Xeon).", "rev-vdW-DF2 scan of a sheet's lattice constant in the DFT code (3 atoms): 20 s on 8 vCPUs (AMD EPYC).", "rev-vdW-DF2 relaxation of a clean slab, 2 runs (48 atoms): 35 to 145 s each on 16 vCPUs (Intel Xeon, Intel Xeon Platinum 8488C).", "rev-vdW-DF2 single point of a clean slab, with the search for lower states, in the DFT code (48 atoms): 95 s on 16 vCPUs (Intel Xeon).", "rev-vdW-DF2 states of a free atom in the DFT code (1 atoms): 109 s on 8 vCPUs (AMD EPYC).", "rev-vdW-DF2 points that settle a saddle, and its search for lower states, in the DFT code, 3 runs (49 atoms): 389 to 1,068 s each on 16 vCPUs (AMD EPYC, Intel Xeon).", "rev-vdW-DF2 points that settle a minimum, and its search for lower states, in the DFT code, 3 runs (49 atoms): 242 to 459 s each on 16 vCPUs (AMD EPYC, Intel Xeon).", "PBEsol scan of a sheet's lattice constant in the DFT code (3 atoms): 13 s on 8 vCPUs (AMD EPYC).", "PBEsol relaxation of a clean slab, 2 runs (48 atoms): 21 to 378 s each on 16 vCPUs (AMD EPYC, Intel Xeon).", "PBEsol single point of a clean slab, with the search for lower states, in the DFT code (48 atoms): 104 s on 16 vCPUs (Intel Xeon).", "PBEsol states of a free atom in the DFT code (1 atoms): 26 s on 8 vCPUs (AMD EPYC).", "PBEsol points that settle a saddle, and its search for lower states, in the DFT code, 3 runs (49 atoms): 234 to 480 s each on 16 vCPUs (AMD EPYC).", "PBEsol points that settle a minimum, and its search for lower states, in the DFT code, 3 runs (49 atoms): 390 to 904 s each on 16 vCPUs (AMD EPYC, Intel Xeon).", "HSE06+D3(BJ) single point of a clean slab, with the search for lower states, in the DFT code (48 atoms): 36 s on one H100.", "HSE06+D3(BJ) states of a free atom in the DFT code (1 atoms): 49 s on 8 vCPUs (AMD EPYC).", "HSE06+D3(BJ) single point of a clean slab, for its band edges, in the DFT code (48 atoms): 9 s on one H100.", "HSE06+D3(BJ) single points, with the search for lower states, in the DFT code (49 atoms): 104 s on one H100."]}